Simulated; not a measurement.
{"formula": "CaTa2O6", "space_group": "Pnma", "property": "barrier to an ion's migration", "of": {"ion": "Ca", "charge": 2, "mechanism": "vacancy", "path": "the easiest"}, "method": {"name": "HSE06 in a supercell, on paths from nudged elastic bands in the learned potential PET-MAD", "program": "The DFT code, with UPET 0.3.1 and ASE 3.30 for the paths", "known_error": ""}, "notes": ["The barrier is the least energy, above the lowest form of one isolated vacancy, at which the hops that were found join into an endless path. The energy to make the vacancy, its binding to other defects, and zero-point motion are left out.", "The supercell has 72 atoms and repeats every 9.2 Å, with the crystal's lattice held. The vacancy is made by removing Ca²⁺, against a uniform background charge, so no polaron goes with it. The lattice is r²SCAN's, and HSE06's own could give another barrier. The potential has no notion of charge, so its own energies may be those of another charge.", "The potential's own figures and the size corrections come from structures that the learned potential PET-MAD relaxed and DFT didn't. The potential was trained on r²SCAN, and has no notion of charge.", "Each energy has its own size correction, for the strain between the defect and its periodic copies, which the potential finds in a cell of 288 atoms. By a sum over point charges, the charge's interaction with its copies makes the barrier too high by about 1.3 eV divided by the static permittivity, which wasn't calculated.", "HSE06 samples the supercell's whole zone with one special k-point.", "Fixed settings of the search for hops, unless a run says otherwise: BFGS relaxes the defect's forms to 0.015 eV/Å or for 150 steps, whichever comes first. Each hop is first relaxed halfway along, in up to 5 of the roomiest ways past the atoms in between. Only hops that may bear on a barrier, and a few more, get a band, by one of those ways. Another way gets one only if its middle lies below that band's top, so a lower way can be missed. A band starts with 5 to 9 images between its ends, and has springs of 1 eV/Å² and the improved tangent. FIRE moves it to 0.3 eV/Å or for 25 steps, and then, with its top image climbing and looser limits for the others, to 0.04 eV/Å or for 80 steps. A band that passes a resting place is split there. A top image that hasn't settled is then moved on its own, by BFGS. A hop is given up if its ends relax to other places, if over 0.12 eV/Å is left on its top image, or if an atom jumps over 2.2 Å between images. In a larger cell BFGS relaxes each form and saddle to 0.01 eV/Å or for 110 steps, with a saddle kept from moving along its unstable mode, or along its band if none is found. It counts as lost there if its fastest atom's distance to one of its 4 nearest neighbours changes by over 0.3 Å. Any band still running 120 minutes into the search is stopped, and so is any relaxation at 180 minutes.", "Fixed settings of the denser bands in PET-MAD: up to 12 hops that still have no saddle, and may decide the easiest path or the barrier that was asked for, get such bands from two starts, and keep the lower. Those have 7 to 35 images between their ends, whatever number the run has set, and springs of 5 eV/Å². FIRE moves them whole for up to 250 steps, and only then do their top images climb, by BFGS. They are given up 220 minutes into the search, and in this potential the search's other two limits on time are 180 minutes longer than usual.", "Fixed settings of DFT's correction of a hop: it takes up to 10 quasi-Newton steps, which start from the potential's force constants and move no atom over 0.2 Å. They end once the next is predicted to change the energy by under 0.02 eV, or 0.06 after the last that is allowed, and that change is added. A saddle whose first forces reach 0.15 eV/Å (rms) is also tested by a step off it, if any step is left. HSE06 takes its own such steps after the semilocal functional's, from that one's geometry and force constants wherever it has settled the cell.", "The values leave out spin–orbit coupling.", "The remaining notes are on the crystal's structure and ground state.", "In a wide-gap oxide of Ti, V, Nb, Ta, Mo or W, the gap in r²SCAN is typically 0 to 15% below the measured edge of absorption, by our tests."], "caution": "Some of these results are doubtful; see the notes after them.", "values": {"barrier_eV": 3.04, "path_crosses_the_crystal": "along b", "hops_calculated_in_DFT": [{"between": "two Ca sites", "length_Å": 3.89, "saddle_above_the_lowest_form_eV": 3.04}], "neighbours_of_the_moving_ion": {"at_the_limiting_saddle": "2 O at 2.01 Å", "nearest_other_atom_there": "O at 2.43 Å", "nearest_O_there_had_they_not_moved": "1.51 Å", "nearest_O_when_it_is_on_its_lattice_site": "8 at 2.41 to 2.54 Å"}, "size_correction_in_the_barrier_eV": -0.44, "by_the_learned_potential_alone": {"barrier_eV": 3.0, "energies_along_the_limiting_hop_without_size_correction_eV": [0.0, 0.48, 1.57, 2.79, 3.44, 2.79, 1.58, 0.49, 0.02], "limiting_hop_bows_by_Å": 0.1}}, "structure": {"cell": {"a": 11.095, "b": 7.505, "c": 5.362}, "sites": [["Ca", "4c", 0.0418, 0.25, 0.0417], ["Ta", "8d", 0.1412, 0.5056, 0.5378], ["O", "4c", 0.1448, 0.25, 0.4479], ["O", "4c", 0.378, 0.25, 0.1629], ["O", "8d", 0.024, 0.5406, 0.2711], ["O", "8d", 0.2123, 0.061, 0.8702]], "relaxed_in": "r²SCAN", "starting_structure": "a measured one from the Crystallography Open Database"}, "ground_state": {"method": "r²SCAN", "program": "dft", "energy_above_hull_meV_per_atom": 0, "magnetic_order": "none"}, "notes_on_the_results": {"notes": ["For comparison, r²SCAN by the DFT code puts the limiting saddle 3.06 eV above the same form of the vacancy, with the same correction for the cell's size, where HSE06 has 3.04.", "On the vacancy as r²SCAN had relaxed it, HSE06 found forces of 0.13 eV/Å (rms), and took 1 step, which moved atoms by up to 0.03 Å. On the saddle as r²SCAN had relaxed it, HSE06 found forces of 0.14 eV/Å (rms), and took 1 step, which moved atoms by up to 0.04 Å.", "In the supercell the potential has 3.44 eV for the saddle that limits its own easiest path, and on the same structures, with no atom moved, a second potential, PET-OMat, has 3.35 eV.", "The search follows a limited number of forms and hops, and can miss a lower path. Of 4 candidate hops, 1 was followed to a saddle."]}, "run_times": {"this_property": ["HSE06 single point, 5 runs: from 19 s (36 atoms, 8 k-points) to 34 s (71 atoms, 1 k-point, charged cell) on 16 vCPUs (AMD EPYC), summing to 2.4 min.", "r²SCAN single point, 5 runs: from 10 s (36 atoms, 8 k-points) to 20 s (71 atoms, 1 k-point, charged cell) on 4 vCPUs (AMD EPYC), summing to 87 s.", "The learned potential PET-MAD, relaxations and nudged elastic bands for a vacancy's hops, then single points of the smaller cell in PET-OMat (71 atoms, at least 1 path, minima and saddles relaxed again with 287 atoms): 3.1 min on 16 vCPUs (AMD EPYC).", "The learned potential PET-MAD, finite-difference Hessian to precondition DFT's steps, 2 runs (71 atoms): 77 s each on 4 vCPUs (AMD EPYC).", "Together these used 1.7 vCPU-hours."]}}